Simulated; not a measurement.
{"formula": "LuAgTe2", "space_group": "P-42_1m", "property": "Bader charges", "method": {"name": "r²SCAN+rVV10, with Bader's analysis of the density", "program": "our DFT code", "known_error": "In our tests on over 100 crystals, our DFT code's and VASP's mean charges of an element differed by 0.01 e in the median, and by about 0.3 e at most, in perchlorates, where our DFT code's match a calculation with all the electrons."}, "notes": ["A Bader charge is not an oxidation state: in a salt it's usually smaller, and in an alloy it also counts how the atoms share the space.", "Our own script averages the atoms' charges, and gives any maximum of the density on a bond between two like atoms of a non-metal or metalloid to those atoms.", "The values leave out spin–orbit coupling.", "The remaining notes are on the crystal's structure and ground state.", "r²SCAN+rVV10 puts Cu's and Ag's filled d levels too high, so such a compound's gap is typically 0.6 to 1.1 eV too narrow, and can close."], "values": {"mean_charges_e": {"Ag": 0.12, "Lu": 1.81, "Te": -0.97}, "mean_basin_volumes_Å3": {"Ag": 22.4, "Lu": 15.7, "Te": 37.1}}, "structure": {"cell": {"a": 7.024, "c": 4.55}, "sites": [["Ag", "2a", 0, 0, 0], ["Lu", "2c", 0, 0.5, 0.1986], ["Te", "4e", 0.202, 0.702, 0.7099]], "relaxed_in": "r²SCAN+rVV10", "starting_structure": "a calculated one from the Alexandria database"}, "ground_state": {"method": "r²SCAN+rVV10", "program": "our DFT code", "energy_above_hull_meV_per_atom": 5, "magnetic_order": "none"}, "run_times": {"this_property": ["Our DFT code, r²SCAN+rVV10 single point with Bader charges (8 atoms, 160 k-points): 30 s on 4 vCPUs (Intel Xeon)."]}}